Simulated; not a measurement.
{"material": "amorphous SiO₂/largely crystalline HfO₂ with an oxide layer of 75% Ti and 25% Ta", "family": "dipole layers between amorphous silica and largely crystalline hafnia", "design": {"dopant": "Ti", "codopant": "Ta", "share": 25}, "added_cations_1e14_per_cm2": {"Ta": 1.81, "Ti": 5.44}, "method": "Learned potentials made this structure. NEP89 quenched the two films, and PET-MAD relaxed them, and then, with every mass set to 25 u, melted the middle of the stack at 5000 K, held it at 3200 K for 4.5 ps, cooled it to 1400 K in 9 ps and then to 100 K, and relaxed it. r²SCAN at 500 eV (PAW, Γ point, dipole correction) then relaxed it for up to 12 steps, towards 0.12 eV/Å. Atoms tagged 0 stayed where the potentials put them, and those tagged 2 moved as one body. The undoped stacks' and crystalline oxides' values were calculated beforehand in the DFT code, with the same PAW files. A threshold shift is the vacuum step of a blank, which is the same stack with a layer of HfO₂, less this stack's.", "check_against_measurements": "This method missed its check: for six elements, differences between mean shifts were 0.32 V off, where 0.25 was allowed and predicting no change gives 0.44. That supports a large change's direction, and not its size. The other quantities are unchecked. Measured with Ti alone, in other stacks: about +0.25 V for 1 nm of its oxide (Maeng et al., Applied Physics Letters 96, 082905, 2010).", "limits": "There is no silicon channel, gate metal or fixed charge, and the layer was put at the interface by hand. The potentials have no explicit long-range electrostatics. PET-MAD's energies favour large dipoles more than r²SCAN's do, so it probably exaggerates differences between layers. The slab's free faces can set its gap. The melt's height is fixed by an assumed volume for each oxide, which the added thickness mostly repeats.", "note": "This is one small glass. Its step scatters from glass to glass by 0.6 to 1.2 V, depending on the layer, so only the mean of many is a prediction. A state's shares are as the DFT code divides it among the atoms, and another division would give other shares.", "zero_of_the_shifts": "The blank only adds HfO₂ to HfO₂, which should shift nothing, yet its vacuum step lies 0.26 ± 0.05 V from that of the stack with no layer, for an unknown cause. So the zero of these shifts is unsure by about that much, and those from the blank were mostly more negative than the measured ones.", "threshold_shift_of_all_cells_V": {"mean": -0.002, "standard_error": 0.066, "cells": 128, "mean_from_the_stack_with_no_layer": 0.263}, "r2SCAN": {"vacuum_step_hafnia_less_silica_eV": -2.648, "slab_gap_eV": 3.319, "highest_filled_state_shares": {"Si": 0.03, "O": 0.96, "Hf": 0.01, "Ti": 0.01, "Ta": 0.0}, "lowest_empty_state_shares": {"Si": 0.0, "O": 0.19, "Hf": 0.04, "Ti": 0.77, "Ta": 0.0}, "threshold_shift_V": 0.869, "largest_force_left_eV_per_angstrom": 0.071, "dopants": {"Ta": {"effective_coordination_number": 4.87, "oxygen_bond_angstrom": 1.932, "share_of_its_oxygens_on_Si": 0.1, "share_of_its_oxygens_on_Hf": 0.5}, "Ti": {"effective_coordination_number": 4.26, "oxygen_bond_angstrom": 1.864, "share_of_its_oxygens_on_Si": 0.43, "share_of_its_oxygens_on_Hf": 0.3}}, "Si_O_Si_bridges": 41, "oxygens_on_one_Si": 14, "O_O_bonds": 0}, "structure_from_the_learned_potentials": {"cell_angstrom": [10.5, 10.5, 29.0], "elements": "Si O O Si O O O O O O O O O O Si O O O O Si O Si O Si O O O Si O O Si O Si Si O O O O O Si O O Si Si Si Si Si O O O O O O Si Si O O O Si Si Si Si O O O O O O Si Si O O O O O Hf O O Hf Hf O O O Hf Hf O Hf O Hf O O Hf O O O O O O O O O O Hf Hf O Hf O Hf Hf Hf O O Hf O O O O O O O O Hf O O O O O O Hf O O Hf O Hf Hf O Hf O Hf Hf Hf O O O Ti O O Ti O Ti O Ti O O Ta Ti O O O O O Ta O O O Ti O O O", "tags": "0110000011001011011111110101001001100110111010111110011011000011000001101222211212122212221112222212212111211111211122111211212112221111222121221111111111111111111111111", "positions_angstrom": [[5.218, 5.362, 7.906], [2.508, 6.536, 10.853], [9.306, 3.166, 9.044], [4.324, 3.213, 6.017], [1.137, 1.319, 5.832], [6.629, 0.207, 6.035], [0.399, 10.289, 7.987], [4.559, 6.758, 7.347], [2.878, 3.883, 10.321], [1.909, 1.06, 12.173], [2.836, 3.386, 5.375], [2.194, 7.564, 6.562], [0.916, 8.33, 9.805], [7.838, 1.337, 8.152], [1.681, 3.342, 9.29], [9.218, 5.476, 10.341], [4.456, 1.588, 6.145], [8.962, 9.377, 9.431], [6.854, 6.5, 11.11], [8.614, 8.943, 16.603], [5.266, 5.45, 9.496], [4.52, 9.712, 9.352], [3.801, 0.131, 10.482], [5.937, 3.621, 13.414], [0.028, 6.51, 5.414], [7.695, 10.038, 15.891], [10.154, 7.907, 7.568], [1.518, 7.773, 11.176], [5.563, 3.87, 5.141], [4.366, 4.037, 7.439], [0.481, 1.527, 11.547], [4.326, 9.26, 6.194], [7.028, 4.199, 5.842], [9.76, 4.725, 8.988], [0.25, 7.304, 12.102], [3.38, 8.829, 8.559], [7.637, 2.713, 6.051], [5.584, 8.712, 10.098], [4.809, 10.265, 15.488], [1.472, 2.885, 6.111], [3.4, 5.098, 12.822], [7.714, 9.159, 11.582], [6.463, 8.103, 11.35], [0.607, 7.782, 6.244], [2.522, 5.022, 11.461], [0.201, 0.11, 6.365], [8.636, 10.238, 10.771], [5.622, 4.906, 14.38], [10.093, 0.144, 11.389], [9.017, 9.283, 18.195], [5.649, 8.199, 12.759], [1.792, 2.91, 7.703], [9.182, 0.542, 6.054], [6.329, 4.96, 10.616], [7.958, 2.358, 9.424], [9.522, 5.233, 7.464], [7.021, 3.651, 9.828], [0.943, 2.145, 10.105], [10.381, 8.952, 8.8], [7.81, 1.194, 6.55], [5.103, 0.162, 6.587], [3.623, 8.076, 7.133], [0.858, 4.732, 9.165], [7.919, 1.208, 10.592], [5.194, 0.178, 8.194], [0.514, 9.245, 5.53], [6.644, 5.122, 7.138], [0.252, 3.848, 5.638], [9.777, 5.136, 5.876], [2.995, 10.411, 11.88], [10.133, 2.524, 12.481], [8.309, 4.967, 5.155], [0.22, 9.617, 20.193], [5.444, 8.457, 22.035], [5.445, 5.738, 21.85], [1.947, 6.992, 23.432], [1.946, 5.738, 21.85], [5.646, 3.221, 18.986], [8.719, 5.96, 19.802], [5.442, 1.737, 23.424], [8.204, 3.941, 15.886], [3.692, 0.444, 23.788], [3.781, 9.685, 20.189], [7.193, 9.574, 22.321], [0.194, 4.329, 22.338], [1.941, 3.212, 22.042], [9.251, 3.047, 14.197], [7.19, 2.884, 23.858], [8.941, 1.737, 23.426], [8.943, 3.215, 22.045], [7.246, 9.87, 20.24], [10.471, 3.177, 18.614], [8.591, 2.012, 18.584], [7.193, 8.138, 23.854], [1.937, 0.488, 21.837], [8.948, 5.743, 21.856], [8.94, 0.49, 21.837], [1.946, 8.459, 22.034], [8.114, 7.353, 16.399], [0.191, 2.883, 23.859], [5.442, 0.486, 21.836], [4.888, 7.071, 18.593], [3.693, 4.327, 22.33], [1.944, 0.312, 19.686], [3.081, 5.149, 15.707], [5.56, 5.364, 19.574], [3.695, 8.14, 23.853], [1.851, 5.664, 19.642], [7.286, 3.368, 17.587], [9.43, 5.595, 15.938], [6.394, 5.281, 17.622], [7.072, 7.085, 19.783], [5.444, 6.99, 23.433], [1.65, 4.329, 18.085], [3.959, 10.42, 13.186], [0.285, 1.569, 19.778], [7.19, 0.442, 23.793], [3.697, 5.695, 23.805], [4.848, 2.458, 13.764], [0.168, 4.423, 20.238], [3.675, 4.85, 20.181], [3.694, 9.575, 22.317], [7.32, 4.503, 20.275], [0.276, 4.121, 15.597], [7.195, 5.695, 23.811], [2.261, 7.358, 18.784], [8.945, 8.461, 22.043], [9.846, 1.352, 15.102], [9.055, 0.26, 19.67], [5.444, 3.211, 22.039], [0.202, 5.696, 23.814], [1.94, 1.737, 23.425], [3.581, 2.304, 16.372], [5.003, 1.618, 19.899], [5.617, 8.824, 19.44], [6.335, 8.816, 17.576], [0.195, 9.577, 22.319], [0.189, 0.442, 23.794], [8.947, 6.994, 23.439], [0.584, 8.149, 18.154], [7.193, 4.329, 22.336], [10.434, 6.931, 19.64], [3.691, 2.884, 23.854], [0.198, 8.14, 23.852], [9.992, 5.678, 12.068], [3.302, 7.636, 14.046], [2.311, 8.966, 11.859], [6.11, 0.165, 16.649], [6.475, 1.906, 16.576], [4.045, 5.878, 14.355], [9.077, 4.738, 18.111], [3.572, 1.533, 14.67], [3.143, 1.885, 19.681], [9.312, 5.302, 13.785], [0.634, 0.406, 16.08], [6.102, 7.057, 16.992], [10.167, 9.18, 16.06], [2.166, 2.727, 14.439], [5.444, 0.312, 18.529], [1.425, 10.067, 17.856], [0.984, 4.738, 11.97], [2.133, 3.575, 16.144], [2.077, 0.187, 15.063], [0.239, 6.738, 16.839], [5.753, 4.222, 11.904], [4.587, 8.819, 14.111], [7.422, 2.995, 13.498], [0.934, 2.057, 17.133], [5.248, 7.318, 15.484]]}, "structure_after_r2SCAN": {"cell_angstrom": [10.5, 10.5, 29.0], "elements": "Si O O Si O O O O O O O O O O Si O O O O Si O Si O Si O O O Si O O Si O Si Si O O O O O Si O O Si Si Si Si Si O O O O O O Si Si O O O Si Si Si Si O O O O O O Si Si O O O O O Hf O O Hf Hf O O O Hf Hf O Hf O Hf O O Hf O O O O O O O O O O Hf Hf O Hf O Hf Hf Hf O O Hf O O O O O O O O Hf O O O O O O Hf O O Hf O Hf Hf O Hf O Hf Hf Hf O O O Ti O O Ti O Ti O Ti O O Ta Ti O O O O O Ta O O O Ti O O O", "tags": "0110000011001011011111110101001001100110111010111110011011000011000001101222211212122212221112222212212111211111211122111211212112221111222121221111111111111111111111111", "positions_angstrom": [[5.218, 5.362, 7.906], [2.576, 6.494, 10.794], [9.406, 3.112, 9.017], [4.324, 3.213, 6.017], [1.137, 1.319, 5.832], [6.629, 0.207, 6.035], [0.399, 10.289, 7.987], [4.559, 6.758, 7.347], [2.973, 3.855, 10.253], [1.975, 0.959, 12.148], [2.836, 3.386, 5.375], [2.194, 7.564, 6.562], [0.928, 8.31, 9.787], [7.838, 1.337, 8.152], [1.744, 3.328, 9.269], [9.282, 5.394, 10.334], [4.456, 1.588, 6.145], [8.955, 9.356, 9.421], [6.994, 6.518, 10.974], [8.798, 8.754, 16.389], [5.3, 5.431, 9.497], [4.552, 9.688, 9.321], [3.85, 0.108, 10.448], [6.083, 3.513, 13.312], [0.028, 6.51, 5.414], [7.833, 9.809, 15.676], [10.154, 7.907, 7.568], [1.565, 7.714, 11.123], [5.563, 3.87, 5.141], [4.366, 4.037, 7.439], [0.579, 1.454, 11.476], [4.326, 9.26, 6.194], [7.028, 4.199, 5.842], [9.819, 4.682, 8.96], [0.32, 7.22, 12.06], [3.38, 8.829, 8.559], [7.637, 2.713, 6.051], [5.643, 8.699, 10.035], [4.935, 10.102, 15.374], [1.472, 2.885, 6.111], [3.56, 5.02, 12.724], [7.74, 9.177, 11.576], [6.544, 8.084, 11.26], [0.607, 7.782, 6.244], [2.632, 4.982, 11.397], [0.201, 0.11, 6.365], [8.674, 10.238, 10.755], [5.745, 4.732, 14.356], [10.161, 0.094, 11.334], [9.2, 9.122, 17.974], [5.706, 8.063, 12.66], [1.792, 2.91, 7.703], [9.182, 0.542, 6.054], [6.454, 4.973, 10.54], [8.03, 2.352, 9.398], [9.522, 5.233, 7.464], [7.109, 3.666, 9.74], [1.06, 2.092, 10.067], [10.381, 8.952, 8.8], [7.81, 1.194, 6.55], [5.103, 0.162, 6.587], [3.623, 8.076, 7.133], [0.915, 4.721, 9.159], [7.998, 1.223, 10.588], [5.194, 0.178, 8.194], [0.514, 9.245, 5.53], [6.644, 5.122, 7.138], [0.252, 3.848, 5.638], [9.777, 5.136, 5.876], [3.061, 10.326, 11.826], [10.247, 2.484, 12.379], [8.309, 4.967, 5.155], [0.396, 9.402, 19.997], [5.615, 8.239, 21.838], [5.617, 5.52, 21.654], [2.119, 6.775, 23.236], [2.118, 5.521, 21.654], [5.787, 3.023, 18.81], [8.891, 5.745, 19.614], [5.613, 1.519, 23.227], [8.325, 3.749, 15.753], [3.864, 0.226, 23.592], [3.931, 9.477, 19.998], [7.364, 9.357, 22.124], [0.366, 4.112, 22.142], [2.113, 2.994, 21.845], [9.364, 2.87, 14.099], [7.362, 2.667, 23.662], [9.112, 1.519, 23.23], [9.115, 2.998, 21.849], [7.424, 9.656, 20.05], [10.629, 2.96, 18.429], [8.745, 1.8, 18.407], [7.364, 7.921, 23.658], [2.109, 0.271, 21.641], [9.119, 5.526, 21.66], [9.112, 0.272, 21.641], [2.117, 8.241, 21.838], [8.276, 7.167, 16.243], [0.363, 2.666, 23.663], [5.614, 0.268, 21.64], [5.058, 6.871, 18.432], [3.865, 4.109, 22.134], [2.114, 0.112, 19.482], [3.202, 5.017, 15.622], [5.719, 5.157, 19.384], [3.867, 7.923, 23.657], [2.01, 5.451, 19.459], [7.433, 3.157, 17.426], [9.572, 5.402, 15.816], [6.568, 5.088, 17.46], [7.25, 6.88, 19.594], [5.616, 6.773, 23.237], [1.803, 4.118, 17.927], [4.082, 10.317, 13.086], [0.448, 1.355, 19.59], [7.362, 0.225, 23.597], [3.869, 5.478, 23.609], [4.975, 2.339, 13.565], [0.321, 4.208, 20.053], [3.84, 4.648, 19.997], [3.866, 9.358, 22.12], [7.491, 4.284, 20.081], [0.391, 3.893, 15.488], [7.366, 5.478, 23.614], [2.442, 7.136, 18.603], [9.116, 8.244, 21.846], [9.995, 1.157, 14.951], [9.228, 0.052, 19.472], [5.616, 2.994, 21.843], [0.373, 5.479, 23.617], [2.112, 1.519, 23.229], [3.729, 2.154, 16.203], [5.169, 1.418, 19.721], [5.784, 8.618, 19.255], [6.511, 8.618, 17.414], [0.367, 9.36, 22.122], [0.361, 0.225, 23.598], [9.118, 6.776, 23.242], [0.775, 7.935, 17.975], [7.365, 4.112, 22.139], [10.602, 6.721, 19.458], [3.863, 2.667, 23.658], [0.37, 7.922, 23.656], [10.095, 5.577, 12.024], [3.396, 7.501, 14.011], [2.395, 8.877, 11.82], [6.28, -0.038, 16.479], [6.629, 1.706, 16.402], [4.187, 5.746, 14.278], [9.242, 4.526, 17.943], [3.718, 1.413, 14.48], [3.316, 1.68, 19.509], [9.421, 5.153, 13.724], [0.794, 0.208, 15.902], [6.289, 6.863, 16.818], [10.336, 8.974, 15.828], [2.331, 2.625, 14.267], [5.614, 0.116, 18.356], [1.609, 9.845, 17.661], [1.116, 4.678, 11.947], [2.285, 3.41, 15.992], [2.244, 0.024, 14.897], [0.411, 6.532, 16.679], [5.959, 4.25, 11.869], [4.665, 8.697, 14.003], [7.538, 2.829, 13.396], [1.107, 1.838, 16.98], [5.406, 7.162, 15.343]]}, "run_times": ["melt and quench of 2 cells with the learned potential PET-MAD, 64 runs (169 atoms): 2,321 to 8,262 s each on 4 vCPUs (AMD EPYC, Intel Xeon).", "r²SCAN relaxation, 128 runs (169 atoms): 108 to 1,834 s each on 16 vCPUs (AMD EPYC, Intel Xeon).", "HSE06 single point, 4 runs (169 atoms): 456 to 996 s each on 16 vCPUs (AMD EPYC, Intel Xeon)."]}